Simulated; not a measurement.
{"material": "amorphous As₃₇Se₆₃", "family": "infrared chalcogenide glasses", "design": {"base": "Se", "second": "As", "second_percent": 37, "third": null, "third_percent": 0, "fourth": null, "fourth_percent": 0}, "nominal_atomic_percent": {"As": 37.0, "Se": 63.0}, "method": "One cell of this glass, which learned potentials quenched from the melt and DFT then relaxed. One cell's values scatter about the glass's. The melts were cooled under a load, which was chosen to bring six trial glasses near their measured densities. So fast a quench leaves more disorder than a real glass has, and the composition may really crystallise or unmix. VASP then calculated the cells in r²SCAN+rVV10 at one k-point, without spin. A cell counts as relaxed if no force is over 0.15 eV/Å. A learned potential proposes how the ions follow a strain or a field, and directions in which it slides are pinned. That can leave one cell's modulus a fifth too high. The moduli are Voigt's averages, an upper bound. Neighbours are counted within 0.4 Å of the sum of their covalent radii but not across four-membered rings, and their means are over the atoms. The mean bond length averages each kind of bond's median. The formation energy is from the elements' crystals and molecules, whose runs had their own cutoff and k-meshes, with no correction. The electrons' responses are plain r²SCAN's. The spectrum is of independent electrons on a finer mesh, with the empty bands raised by HSE06's shift. Tauc's line is fitted where α is 100,000 to 400,000 per cm. The index is at 1550 nm, from that spectrum alone. The index leaves out the defects' absorption, below the Tauc gap or under 0.25 eV in r²SCAN. A nearly gapless cell's index can be a fifth from the others'.", "check_against_measurements": {"summary": "Against measurements on chalcogenide films and glasses, this method's mean error, and its root-mean-square error in a change, were: density 3% low and 4% (32 cases, and 1 with no value); Young's modulus 14% low and 20% (32 cases); index 7% high and 11% (18 cases); dielectric constant κ 4% high and 24% (8 cases, and 2 with no value); Tauc gap 22% low and 29% (27 cases). Over amorphous materials of all sorts, they were 1% high and 2% for 50 bond lengths, and 1% high and 13% for 53 coordination numbers. Between like materials the Tauc gap did no better than predicting no change. There were too few cases to judge dielectric constant κ. No formation energy or thermal conductivity was compared.", "properties": {"density": {"bar": "met", "least_change_taken_as_resolved": "10%"}, "Young's modulus": {"bar": "missed, with an error in a change of 20%, against a bar of 13% and 44% for predicting no change", "least_change_taken_as_resolved": "22%"}, "refractive index": {"bar": "missed, with an error in a change of 11%, against a bar of 3.5% and 22% for predicting no change", "least_change_taken_as_resolved": "13%"}, "mean bond length": {"bar": "missed, with an error in a change of 2.7% among films, against a bar of 2% and 22% for predicting no change", "least_change_taken_as_resolved": "4%"}, "mean coordination number": {"bar": "missed, with an error in a change of 13% (15% among films), against a bar of 10% and 69% for predicting no change", "least_change_taken_as_resolved": "17%"}}, "failed": {"Tauc gap, between like materials": "an error in a change of 29%, against a bar of 9% and 24% for predicting no change"}}, "atoms_in_the_cell": {"As": 38, "Se": 64}, "density_g_per_cm3": 4.352, "youngs_modulus_gpa": 12.78, "mean_coordination": 2.373, "mean_bond_length_angstrom": 2.429, "formation_energy_ev_per_atom": -0.028, "bulk_modulus_gpa": 12.504, "shear_modulus_gpa": 4.806, "failures": [], "structure_from_the_learned_potential": {"cubic_cell_side_angstrom": 14.473, "positions_angstrom": {"As": [[10.06, 8.069, 3.298], [2.51, 7.01, 11.013], [2.977, 2.237, 7.981], [7.181, 1.152, 11.958], [6.478, 2.477, 5.619], [0.535, 5.882, 5.49], [8.133, 0.037, 7.07], [1.434, 11.47, 12.232], [2.523, 12.347, 0.708], [11.254, 4.358, 9.321], [10.477, 9.443, 8.589], [11.977, 2.878, 12.501], [12.561, 10.366, 3.305], [5.423, 5.091, 11.981], [7.741, 4.435, 2.668], [9.067, 11.019, 11.69], [6.85, 8.373, 9.101], [4.608, 13.357, 10.71], [3.565, 1.332, 4.123], [2.595, 6.811, 0.125], [13.0, 14.002, 3.398], [6.59, 12.576, 4.626], [11.964, 12.719, 8.018], [1.809, 12.735, 4.202], [4.004, 4.829, 4.761], [13.806, 9.971, 9.824], [14.159, 6.157, 1.679], [9.304, 11.135, 0.448], [10.441, 14.435, 10.912], [12.053, 6.688, 7.188], [11.394, 2.635, 3.332], [7.431, 6.357, 14.169], [6.289, 1.153, 1.602], [1.141, 0.514, 8.41], [6.05, 9.278, 5.696], [13.717, 1.733, 1.043], [2.417, 2.228, 11.448], [5.064, 10.262, 2.501]], "Se": [[14.309, 9.621, 12.123], [8.581, 2.387, 6.808], [5.021, 8.113, 7.551], [8.792, 0.276, 13.562], [1.901, 5.139, 1.728], [0.608, 8.106, 0.541], [9.936, 8.937, 10.869], [8.7, 13.613, 4.831], [6.718, 10.792, 9.416], [12.262, 0.499, 12.41], [9.181, 2.038, 10.877], [4.793, 7.437, 11.671], [4.296, 1.995, 9.983], [8.626, 8.394, 7.443], [6.265, 7.273, 4.292], [2.188, 3.214, 4.897], [14.379, 7.382, 7.246], [1.966, 5.405, 12.704], [2.983, 10.404, 13.757], [5.531, 4.864, 14.418], [11.552, 12.346, 2.39], [7.882, 13.183, 0.559], [13.749, 3.154, 3.016], [4.639, 13.881, 13.099], [4.501, 2.642, 2.332], [7.348, 10.782, 3.124], [8.233, 2.05, 2.788], [14.036, 12.758, 5.164], [13.985, 3.366, 13.753], [11.619, 8.844, 1.615], [5.087, 10.962, 11.17], [1.188, 0.266, 10.788], [11.145, 5.99, 3.993], [11.85, 6.696, 9.607], [1.47, 11.076, 2.489], [11.616, 0.792, 4.891], [7.926, 9.786, 13.458], [9.043, 5.074, 4.626], [5.418, 4.329, 6.744], [5.383, 7.9, 2.184], [11.381, 0.466, 8.662], [2.77, 6.755, 5.486], [4.047, 10.144, 4.666], [7.813, 5.503, 11.924], [6.942, 13.929, 10.289], [1.757, 0.275, 2.864], [2.781, 13.336, 7.687], [3.438, 1.449, 13.472], [1.638, 11.319, 7.302], [13.124, 3.405, 10.445], [9.203, 5.248, 0.937], [9.783, 11.762, 8.489], [11.303, 1.497, 1.187], [13.218, 12.293, 10.057], [10.837, 9.692, 4.908], [14.012, 7.338, 3.811], [5.746, 0.448, 6.781], [0.51, 12.885, 13.977], [1.71, 10.0, 9.216], [10.905, 11.611, 13.231], [12.24, 4.258, 7.118], [3.35, 5.596, 9.224], [1.59, 4.148, 8.602], [5.341, 13.781, 2.898]]}}, "structure_relaxed_by_dft": {"cubic_cell_side_angstrom": 14.447, "positions_angstrom": {"As": [[10.018, 8.189, 3.631], [2.51, 6.958, 10.85], [3.227, 2.162, 7.856], [7.278, 1.201, 11.956], [6.515, 2.335, 5.528], [0.492, 5.798, 5.47], [8.198, 0.034, 7.2], [1.511, 11.387, 12.151], [2.536, 12.334, 0.725], [11.36, 4.402, 9.465], [10.251, 9.385, 8.874], [12.199, 2.819, 12.457], [12.529, 10.472, 3.316], [5.126, 4.97, 12.155], [7.601, 4.487, 2.773], [8.66, 10.894, 11.876], [6.689, 8.518, 8.94], [4.756, 13.379, 10.698], [3.614, 1.314, 4.166], [2.457, 6.936, 0.09], [12.959, 14.07, 3.477], [6.695, 12.51, 4.681], [11.766, 12.535, 8.05], [1.738, 12.636, 4.26], [3.96, 4.828, 4.537], [13.877, 9.922, 9.689], [14.014, 6.106, 1.639], [9.367, 11.219, 0.557], [10.447, 14.432, 10.896], [12.001, 6.81, 7.284], [11.363, 2.774, 3.308], [7.26, 6.331, 14.069], [6.359, 1.057, 1.618], [1.396, 0.393, 8.22], [6.001, 9.162, 5.48], [13.753, 1.659, 1.118], [2.494, 2.229, 11.278], [5.133, 10.4, 2.352]], "Se": [[14.344, 9.542, 12.002], [8.573, 2.376, 6.805], [4.997, 7.938, 7.309], [8.9, 0.382, 13.566], [1.824, 5.182, 1.654], [0.423, 8.131, 0.552], [9.355, 8.762, 11.022], [8.787, 13.561, 4.923], [6.337, 10.936, 8.983], [12.367, 0.433, 12.322], [9.281, 2.12, 10.891], [4.787, 7.343, 11.569], [4.462, 1.972, 9.912], [8.561, 8.446, 7.417], [6.096, 7.21, 3.957], [2.194, 3.194, 4.859], [14.388, 7.316, 7.24], [1.901, 5.461, 12.63], [3.055, 10.399, 13.752], [5.309, 4.976, 0.159], [11.433, 12.463, 2.48], [7.871, 13.282, 0.541], [13.758, 3.194, 3.025], [4.731, 13.933, 13.085], [4.461, 2.517, 2.27], [7.434, 10.766, 3.094], [8.294, 2.128, 2.684], [13.916, 12.716, 5.216], [14.22, 3.155, 13.713], [11.403, 8.895, 1.771], [5.147, 10.957, 11.078], [1.323, 0.222, 10.601], [11.033, 5.994, 4.149], [11.855, 6.764, 9.713], [1.416, 11.049, 2.459], [11.569, 0.953, 4.914], [7.791, 9.756, 13.868], [8.863, 5.13, 4.753], [5.523, 4.338, 6.45], [5.279, 8.041, 1.905], [11.375, 0.38, 8.613], [2.702, 6.73, 5.345], [4.056, 10.18, 4.496], [7.557, 5.061, 12.007], [7.125, 13.88, 10.338], [1.768, 0.225, 2.981], [3.04, 13.137, 7.631], [3.45, 1.505, 13.352], [1.873, 11.137, 7.163], [13.317, 3.4, 10.378], [8.993, 5.585, 1.164], [9.626, 11.732, 8.9], [11.31, 1.597, 1.19], [13.321, 12.248, 9.894], [11.052, 9.784, 5.139], [13.824, 7.209, 3.815], [5.808, 0.354, 6.852], [0.614, 12.901, 13.829], [1.818, 9.945, 9.152], [10.709, 11.541, 13.052], [11.988, 4.38, 7.134], [3.489, 5.446, 9.214], [1.751, 4.04, 8.434], [5.378, 13.745, 3.011]]}}, "run_times": ["melt and quench on a learned NEP in LAMMPS, and an anneal on PET-MAD-S 1.6, 6 runs (98 to 102 atoms): 1,052 to 1,297 s each on 4 vCPUs (AMD EPYC).", "r²SCAN+rVV10 relaxation in VASP, 6 runs (98 to 102 atoms): 506 to 2,327 s each on 16 vCPUs (AMD EPYC, Intel Xeon).", "r²SCAN response to a field in VASP, 4 runs (98 to 102 atoms): 880 to 3,497 s each on 16 vCPUs (AMD EPYC, Intel Xeon).", "r²SCAN+rVV10 force constants in VASP, 4 runs (98 to 102 atoms): 329 to 650 s each on 16 vCPUs (AMD EPYC, Intel Xeon).", "r²SCAN+rVV10 elastic constants in VASP, 6 runs (98 to 102 atoms): 625 to 1,636 s each on 16 vCPUs (AMD EPYC, Intel Xeon).", "HSE06 levels in VASP, 4 runs (98 to 102 atoms): 134 to 253 s each on 16 vCPUs (AMD EPYC, Intel Xeon).", "r²SCAN optical spectrum in VASP, 4 runs (98 to 102 atoms): 383 to 492 s each on 16 vCPUs (AMD EPYC, Intel Xeon)."]}